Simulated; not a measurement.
{"formula": "AgCuCdSnSe4", "space_group": "I-4", "property": "orbital make-up of the electronic states", "method": {"name": "r²SCAN+rVV10, with Löwdin's projections of the states", "program": "our DFT code", "known_error": "In our tests on 61 crystals, our DFT code and VASP agreed within 0.05 eV on a centre and 1 point on a share nine times in ten, but another choice of orbitals often changes a share by 10 to 60% of itself, and typically moves a centre by 0.1 eV, or by 0.3 for an early metal's d and 0.7 for a metal's p."}, "notes": ["Our DFT code projects the states on free atoms' orbitals, made orthogonal by Löwdin's method, and our own script averages over energy, so counts and shares are approximate.", "A shell's centre is the mean energy of the middle 80% of its filled states, over all its element's atoms, and its marks are the means around their 10% and 90% points. Its count includes its share of the bonds, so a formally empty shell has one too.", "In our tests against measurement (in arXiv:1505.05245 and arXiv:2007.11150), r²SCAN put the d states of Zn and Cd 1.6 to 3.2 eV too high.", "Energies are from the Fermi level, and states are counted down to −12 eV, or −17 for Cd 4d, Sn 5s, Sn 5p and Se 4p. A shell may have gaps between its marks, so its centre is a mean and needn't be a level. Weight in a distant band can pull a mark far out, and the centre too.", "Densities of states are of both spins, and are converged to about 5%, except beside narrow peaks and in dips. Those at the Fermi level are averaged over about 0.1 eV, so beside a steep edge they take in its tail.", "The rest of the states lies in shells that aren't named, such as most elements' outer s, or in no orbital, as between the atoms. Most metals' empty p shells aren't projected on, so their neighbours' counts and shares take in part of that weight.", "These states are calculated without spin–orbit coupling, which would split Se 4p and Sn 5p.", "The remaining notes are on the crystal's structure and ground state.", "r²SCAN+rVV10 puts Cu's and Ag's filled d levels too high, so such a compound's gap is typically 0.6 to 1.1 eV too narrow, and can close."], "caution": "Some of these results are doubtful; see the notes after them.", "values": {"filled_shells": {"Ag 4d": {"electrons_per_atom": 9.8, "centre_eV": -3.61, "lower_mark_eV": -4.6, "upper_mark_eV": -1.8}, "Cu 3d": {"electrons_per_atom": 9.8, "centre_eV": -1.73, "lower_mark_eV": -3.4, "upper_mark_eV": -0.6}, "Cd 4d": {"electrons_per_atom": 10.0, "centre_eV": -8.73, "lower_mark_eV": -8.9, "upper_mark_eV": -8.5}, "Sn 5s": {"electrons_per_atom": 1.3, "centre_eV": -8.48, "lower_mark_eV": -14.1, "upper_mark_eV": -5.1}, "Sn 5p": {"electrons_per_atom": 2.0, "centre_eV": null, "lower_mark_eV": null, "upper_mark_eV": -2.0}, "Se 4p": {"electrons_per_atom": 4.8, "centre_eV": -3.26, "lower_mark_eV": -5.6, "upper_mark_eV": -0.8}}, "states_at_the_fermi_level_per_eV_per_atom": 0.003, "mean_states_per_eV_per_atom_in_ranges_from_the_fermi_level": {"−1.5 to 0 eV": 0.74, "−0.3 to 0 eV": 0.25, "0 to 0.3 eV": 0.001, "0 to 1.5 eV": 0.13}, "shares_at_the_fermi_level_percent": {"Se 4p": 60, "Cu 3d": 28, "Ag 4d": 8, "Cd 4d": 1, "Sn 5p": 1, "the rest": 3}, "states_at_the_fermi_level_per_eV_per_atom_of_its_element": {"Ag 4d": 0.002, "Cu 3d": 0.006, "Cd 4d": 0.0, "Sn 5s": 0.0, "Sn 5p": 0.0, "Se 4p": 0.003}}, "structure": {"cell": {"a": 5.825, "c": 12.164}, "sites": [["Ag", "2a", 0, 0, 0], ["Cu", "2c", 0, 0.5, 0.25], ["Cd", "2b", 0, 0, 0.5], ["Sn", "2d", 0, 0.5, 0.75], ["Se", "8g", 0.2363, 0.2598, 0.1341]], "relaxed_in": "r²SCAN+rVV10", "starting_structure": "a calculated one from the Open Quantum Materials Database"}, "ground_state": {"method": "r²SCAN+rVV10", "program": "our DFT code", "energy_above_hull_meV_per_atom": 24, "magnetic_order": "none"}, "notes_on_the_results": {"notes": ["Part of Sn 5p lies far down, among the s bands, which pull its lower mark down to −13.5 eV, and can pull its centre too, which comes out at −5.63 eV, so neither is given as a value.", "Averaged over about 0.1 eV, the curve that gives the ranges' means has 0.046 at its own Fermi level, so the figures at the Fermi level depend much on how the states are smeared and sampled.", "Within 1.5 eV of the Fermi level the density of states, per eV and atom and averaged over about 0.1 eV, is highest (1.16) at −1.00 eV. It stays above half of that from −2.28 to −0.33 eV. Unaveraged, it is under 0.002, as in a gap or a very light band, from about +0.01 to +0.31 eV."]}, "run_times": {"this_property": ["Our DFT code, r²SCAN+rVV10 single point with density of states (8 atoms, 7×7×7 k-mesh, 13×13×13 k-mesh for the density of states): 59 s on 16 vCPUs (Intel Xeon)."]}}